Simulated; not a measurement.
{"fragment": "ZnCl2", "formula": "ZnCl2", "face": "Ir(111)", "about": "Part of a network of reactions for the thermal atomic layer deposition of Ir on itself. The slab was cut from the crystal at rev-vdW-DF2's lattice (a = 3.859 Å), and is 11.1 Å thick, with its lowest 67% of atoms held. In rev-vdW-DF2's tests of this slab with Cl, CO and an adatom, a finer k-mesh than the energies' moved an energy of adsorption by up to 0.02 eV (1.0%), a wider cell (where the site was the same) by 0.05 eV (2.3%), and more held layers by 0.06 eV (2.9%), where the percentages are of those energies' mean size.", "method": "Plane-wave PAW DFT. rev-vdW-DF2 made the structures and vibrations, from starts that learned potentials proposed, and r²SCAN+rVV10, optB88-vdW and RPBE are single points on those structures. optB88-vdW is close kin to rev-vdW-DF2, so their agreement shows little, and RPBE has no dispersion, so it binds large fragments too weakly. A star marks what is adsorbed. Each fragment is alone in its cell on a clean face, where a film that grows is crowded and rough. Energies are electronic, with no zero-point energy unless they say so. The slab is Ir96, with its lowest 64 atoms held, in a cell of 1.03 nm² by 27.5 Å, with a dipole correction. Its k-mesh is 2×2 shifted for structures and 3×3 shifted for energies, which are extrapolated from a Gaussian smearing of 0.2 eV. Each energy had a search for lower electronic states. rev-vdW-DF2's also tested for a magnet, and the other methods have spin only where it found one. Free molecules and solids were relaxed in rev-vdW-DF2 too, in cells and meshes of their own, and each method has one cutoff for them and the slab. Atoms count as bonded within 1.22 times the sum of their covalent radii plus 0.1 Å, and hollows of different stacking aren't told apart. Wavenumbers are with the slab held still, so by the reduced mass the stretch of a bond to one of its atoms is too low, by up to about half where that atom is much the lighter.", "search": "The learned potential PET-MAD relaxed 112 starts, which were made by docking it at random sites. It then tried 64 changes to the lowest. Another learned potential relaxed 144 more starts. DFT relaxed 5 of the proposed structures.", "known_errors": ["Against 9 binding energies of H, O and small molecules on Ru, Rh and Ir, derived from measurements, the mean absolute error was 0.33 eV (29% of the mean size) in rev-vdW-DF2, 0.49 (43%) in r²SCAN+rVV10, 0.33 (29%) in optB88-vdW and 0.29 (25%) in RPBE. In rev-vdW-DF2, all of them were too strong. RPBE's error is mostly that of NH₃ and two alkanes, which it binds too weakly or not at all. In rev-vdW-DF2, 7 differences between them of over 0.2 eV (0.61 on average) were 25% off, and 100% had the right sign. So rev-vdW-DF2 missed our pass mark (0.2 eV and 25%, with differences under 50% off and 85% right in sign). Trends between faces are barely tested. No measured case had a halogen, a precursor or a large ligand, or was on Mo or a compound.", "In all 26 whole reactions that were checked against tabulated enthalpies (of metal halides, carbonyls and RuO₄), all four methods put the way from the gaseous precursor to the film too far uphill, by a mean 1.6 to 1.9 eV a molecule (47% to 57% of the mean size). Their spread doesn't show this error, and how it's shared among the steps is unknown.", "A random 75 early fragments were searched again, about three times as hard and from another seed. In rev-vdW-DF2 that found a state over 0.1 eV lower (3% of a mean formation energy) in 6 of them, by at most 0.8 eV. The larger ones among them had had about 50 to 65 starts on PET-MAD, where later ones have 112."], "first_starts_that_became_something_else_on_PET-MAD": {"ZnCl* + Cl*": 13}, "adsorption_energy_eV": {"reaction": "ZnCl2(g) → ZnCl2*", "rev-vdW-DF2": -1.76, "r²SCAN+rVV10": -2.19, "optB88-vdW": -1.76, "RPBE": -0.56, "range": "1.63 eV, 104% of their mean size (0.43 eV without RPBE)", "signs": "agree"}, "formation_energy_eV": {"reaction": "Zn(solid) + 2 HCl(g) → ZnCl2* + H2(g)", "rev-vdW-DF2": -2.55, "r²SCAN+rVV10": -2.92, "optB88-vdW": -2.63, "RPBE": -1.62, "range": "1.30 eV, 53% of their mean size (0.37 eV without RPBE)", "signs": "agree"}, "desorption": {"about": "Whole, by detailed balance with an ideal gas, assuming that every collision sticks with no barrier, on 15 sites a nm². It may react sooner. The adsorbate's atoms vibrate harmonically on a rigid slab, with imaginary modes and those under 50 cm⁻¹ raised to that, which understates the entropy of what is loosely bound.", "°C": [200, 300, 400], "rev-vdW-DF2_zero_point_change_on_adsorbing_eV": 0.01, "free_energy_of_adsorption_at_10_Pa_eV": {"rev-vdW-DF2": [-0.58, -0.34, -0.11], "r²SCAN+rVV10": [-1.01, -0.78, -0.54], "optB88-vdW": [-0.58, -0.34, -0.11], "RPBE": [0.61, 0.85, 1.08]}, "log10_rate_constant_per_s": {"rev-vdW-DF2": [-2.3, 0.8, 2.9], "r²SCAN+rVV10": [-6.9, -3.0, -0.3], "optB88-vdW": [-2.3, 0.8, 2.9], "RPBE": [10.4, 11.3, 11.9], "range": [17.3, 14.3, 12.2], "range_without_RPBE": [4.6, 3.8, 3.2]}}, "in_rev-vdW-DF2": {"bonded": "Zn to 2 Ir; Cl to 1 Ir (×2)", "bonds_to_the_slab_Å": {"Zn1–Ir(s)": [2.57, 2.57], "Cl2–Ir(s)": [2.51], "Cl3–Ir(s)": [2.52]}, "own_bonds_Å": {"Zn1–Cl2": 2.3, "Zn1–Cl3": 2.3}, "bader_charge_e": -0.05, "bader_charges_e": {"Zn1": 0.83, "Cl2": -0.44, "Cl3": -0.45}, "work_function_eV": {"clean": 5.75, "with_it": 5.5}, "d_band_centre_of_the_bonded_atoms_when_clean_eV": -2.13, "largest_move_of_a_slab_atom_Å": 0.09, "wavenumbers_cm-1": "53 66 72 80 138 145 175 230 295", "poses_and_their_eV_above_it_on_the_structures_mesh": [["Zn to 2 Ir; Cl to 1 Ir (×2)", 0.0], ["Zn to 3 Ir; Cl to 1 Ir", 0.11], ["Zn to 3 Ir; Cl to 1 Ir (×2)", 0.15], ["Zn to 3 Ir; Cl to 1 Ir (×2)", 0.25], ["Zn to 3 Ir; Cl to 1 Ir (×2)", 0.31]], "structure_Å": "Zn1 0.00 0.00 2.12; Cl2 -1.95 -1.13 2.60; Cl3 1.95 1.12 2.61; Ir(s) 0.70 -1.24 -0.02; Ir(s) -0.73 1.22 -0.02; Ir(s) -2.07 -1.20 0.09; Ir(s) 2.05 1.18 0.09"}, "run_times": ["a search for a fragment's poses with the learned potential PET-MAD (99 atoms): 359 s on 16 vCPUs (AMD EPYC).", "relaxations with a learned potential, and not DFT (99 atoms): 9 s on one shared H100.", "rev-vdW-DF2 relaxation of a slab, 6 runs (96 to 99 atoms): 58 to 319 s each on 16 vCPUs (AMD EPYC, Intel Xeon).", "rev-vdW-DF2 single point on a slab, with a search for lower electronic states, 3 runs (96 to 99 atoms): 30 to 457 s each on 16 vCPUs (AMD EPYC).", "r²SCAN+rVV10 single point on a slab, with a search for lower electronic states, 2 runs (96 to 99 atoms): 206 to 292 s each on 16 vCPUs (AMD EPYC).", "optB88-vdW single point on a slab, with a search for lower electronic states, 2 runs (96 to 99 atoms): 52 to 87 s each on 16 vCPUs (AMD EPYC, Intel Xeon).", "RPBE single point on a slab, with a search for lower electronic states, 2 runs (96 to 99 atoms): 39 to 71 s each on 16 vCPUs (AMD EPYC).", "rev-vdW-DF2 force constants of an adsorbate by finite differences in the DFT code (99 atoms): 453 s on 16 vCPUs (AMD EPYC)."]}